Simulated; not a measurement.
{"film": "amorphous In₂O₃", "defect": "one H in an oxygen vacancy", "method": "Plane-wave PAW DFT in VASP 6.6.1, with the potentials In_d, Ga_d_GW, Zn, O and H, at 450 eV, in a periodic amorphous cell of about 72 metal atoms, made self-consistent at the one k-point (¼, ¼, ¼). Each run begins with a rough one in PBEsol, which in a charged cell gives a BRMIX warning, as it starts from neutral atoms. Every run is a single point at a structure that r²SCAN relaxed in our DFT code, in a cell that a learned potential had quenched. A defect's structure is a minimum from a search about one site. It needn't be the lowest there, nor its charge the stable one. The cell has one defect for about 100 O, and a uniform background cancels any charge. Its O are matched to the perfect film's by the least movement, which also names any vacant site, and a distance from the defect is from the nearest of that site and its H. r²SCAN and LAK are meta-GGAs, and HSE06 is a screened hybrid. A shift is a core electron's binding energy, as XPS sees it, less its element's mean in the perfect cell. An initial-state shift has no hole, and is that of the depth of r²SCAN's 1s level, for the metals too. A shift with the hole comes from the cost in total energy of taking an electron from one atom's O 1s, In 3d, Ga 2p or Zn 2p shell and out of the cell, while the valence electrons relax, without spin, and the atoms and the other core electrons are held. That cost less the 1s level's depth is set against its mean over eight O, or two atoms of that metal, drawn at random from the perfect cell, and the difference is added to the initial-state shift. A defect's cell is aligned with the perfect one on the levels of the half of the atoms that lie furthest from the defect. The atoms described are any hydroxyl's O, the nearest metal to any H on metal and, where electrons are trapped, the nearby metal or pair of metals whose spheres gain most s electrons in r²SCAN. Beside an H, those must also match the metals that hold the electrons in our DFT code. If that leaves no O or no metal, the most changed one is added, which is that within 4 Å whose 1s level the defect moves most, up or down. In, Ga and Zn count as bonded to O within 2.65, 2.35 and 2.5 Å, and to H within 2.45, 2.2 and 2.25, and H to O within 1.3.", "film's_making": "The film is modelled by 7 cubic, periodic and stoichiometric cells of 180 atoms, with no surface and no hydrogen of their own. A learned potential cooled each from a melt, at 30 K/ps from 1,900 to 700 K, at no pressure. Most compositions were cooled more slowly, but those like this one then tend to crystallise. 5 more of this film's cells were dropped for beginning to crystallise. r²SCAN relaxed the cells to zero pressure, though a cube keeps a shear stress of about 1 GPa, and aged them: it put a vacancy (neutral, and +2) or a proton at each O, or a hydride beside each metal atom, relaxed, undid that and relaxed again, and kept any form that was over 0.04 eV lower with no O–O or metal–metal bond. A wider search can still find lower ones. A sputtered or ALD film isn't made so, and its structure may differ.", "known_errors": "An initial-state shift can have the wrong sign beside a defect: in our first 450 or so defects, r²SCAN's hole added 0.4 to 1.0 eV at a hydroxyl, and took 0.3 to 1.0 eV from a metal with trapped electrons, 0.2 ± 0.1 from a hydride's metal and 0.1 ± 0.2 from an O beside a vacancy. Beside a charged defect that was alone, with no free carriers, the shifts would be roughly 0.2 eV higher for each positive charge and lower for each negative one, which can be 100% of them, and that isn't added. The few drawn atoms leave the zero of the shifts with a hole unsure by about 0.04 eV, or 8% of a shift of 0.5 eV. In five defects' cells, a cutoff of 600 eV or four k-points moved r²SCAN's shifts by at most 0.01 eV, or 2% of their mean size. Between gases, such shifts were within about 5% of those of PySCF with all electrons, though each metal had only two or three gases. No larger cell was tried, and no second code has repeated a film.", "lab_check": "Against hydroxyls' measured O 1s shifts in eight crystalline hydroxides and oxyhydroxides, r²SCAN's were 14% (0.16 eV) off on average, mostly too small, which passes our bar of 25%. LAK's and HSE06's were 12% off. In amorphous InGaZnO₄, ZnGa₂O₄ and ZnAl₂O₄, seven separations of O 1s from a metal's line, less the same in that metal's own oxide, were 92% (0.23 eV) off in r²SCAN, which misses that bar, though the sources themselves scatter by 0.1 to 0.3 eV. The shifts of metal–metal bonds in GaSe and InSe had the right sign and were 33% too small, but are too few for a test. No shift at a vacancy or a hydride was checked.", "series": "XPS shifts: single H atoms in oxygen vacancies in amorphous In₂O₃", "cell": {"name": "cell 2, site 110", "atoms_with_no_defect": "In72 O108", "side_Å": 13.55, "film's_density_g/cm³": 6.77}, "charge": "−1", "hydrogen_is": "H on metal", "metals_about_the_vacant_site_in_the_perfect_film": "In3", "atoms_within_4_Å_of_the_defect_or_described_below,_by_their_numbers_in_this_cell,_xyz_in_Å": "the vacant site: -1.33 0.57 1.48; H 179: 0.00 0.00 0.00; In 54: -1.95 -0.87 1.90; In 15: -1.49 0.73 -0.58; In 51: -0.36 1.27 2.88; O 87: 2.38 -0.33 -0.77; O 96: -0.37 0.85 -2.43; In 66: 1.04 -0.80 -2.27; O 105: -2.58 -1.30 -0.19; O 156: -0.97 2.82 -0.33; O 132: -4.21 0.15 1.88; O 118: -0.07 -2.49 -1.56; In 59: 2.66 1.42 0.31; O 122: 0.22 -0.95 3.67; O 164: -0.82 -2.56 1.53; O 163: 1.28 2.39 1.53; O 100: -3.45 1.45 -0.67; O 77: -2.73 -1.36 3.76; O 98: -0.64 3.46 3.04; O 177: -1.63 1.03 4.79; In 19: 0.43 2.87 -1.89; In 20: 2.83 -2.29 -0.29; In 34: -3.71 0.68 4.24; In 5: -1.56 -3.33 -0.22; O 79: -3.85 2.66 3.23; In 48: -4.76 2.13 1.25; O 131: 3.08 0.57 2.20; In 60: -4.48 -0.48 -0.47; O 172: 2.49 -2.37 1.79; O 168: 2.47 2.60 -1.60", "about_this_form": ["In r²SCAN this form's highest filled level lies over the conduction edge or within 0.3 eV of it, so in a larger cell the band may take its electrons.", "Its H is bonded as at charge +1, and metals nearby trap the two further electrons. Except in Ga-rich films with no In, such forms nearly always lie over their site's form at +1 in HSE06, even with the Fermi level at the conduction edge."], "atoms": [{"line": "O 1s of atom 96", "is": "the most changed O within 4 Å", "neighbours_(and_how_many_O_each_metal_has)": "In at 2.15 Å (6 O), In at 2.17 Å (4 O), In at 2.18 Å (6 O), In at 2.24 Å (5 O)", "from_the_defect_Å": 2.6, "in_the_perfect_film": "In at 2.10 Å (5 O), In at 2.20 Å (6 O), In at 2.24 Å (6 O), In at 2.27 Å (5 O)", "moved_from_there_Å": 0.22, "initial-state_shift_in_r²SCAN_eV": 0.52, "of_which_the_change_from_the_perfect_film_eV": -0.3, "shift_with_the_hole_eV": {"r²SCAN": 0.43, "LAK": 0.44, "HSE06": 0.43}}, {"line": "In 3d of atom 15", "is": "the nearest metal to an H on metal", "neighbours": "O at 2.08, 2.17, 2.17 and 2.34 Å; H at 1.76 Å; nearest metal In at 2.99 Å", "from_the_defect_Å": 1.76, "in_the_perfect_film": "O at 2.05, 2.07, 2.10, 2.15 and 2.30 Å; nearest metal In at 3.14 Å", "moved_from_there_Å": 0.16, "initial-state_shift_in_r²SCAN_eV": 0.3, "of_which_the_change_from_the_perfect_film_eV": 0.12, "shift_with_the_hole_eV": {"r²SCAN": -0.03, "LAK": -0.06, "HSE06": -0.05}}, {"line": "In 3d of atom 51", "is": "a metal with a share of the trapped electrons", "neighbours": "O at 2.20, 2.22, 2.30, 2.41 and 2.42 Å; nearest metal In at 2.84 Å", "from_the_defect_Å": 1.85, "in_the_perfect_film": "O at 2.03, 2.15, 2.21, 2.26, 2.28 and 2.32 Å; nearest metal In at 3.20 Å", "moved_from_there_Å": 0.23, "s_electrons_gained_in_r²SCAN": 0.15, "initial-state_shift_in_r²SCAN_eV": 0.35, "of_which_the_change_from_the_perfect_film_eV": 0.34, "shift_with_the_hole_eV": {"r²SCAN": -0.32, "LAK": -0.3, "HSE06": -0.38}}, {"line": "In 3d of atom 54", "is": "a metal with a share of the trapped electrons", "neighbours": "O at 2.07, 2.07, 2.23 and 2.47 Å; nearest metal In at 2.84 Å", "from_the_defect_Å": 1.63, "in_the_perfect_film": "O at 2.03, 2.06, 2.07, 2.17 and 2.29 Å; nearest metal In at 3.12 Å", "moved_from_there_Å": 0.52, "s_electrons_gained_in_r²SCAN": 0.08, "initial-state_shift_in_r²SCAN_eV": 0.16, "of_which_the_change_from_the_perfect_film_eV": 0.34, "shift_with_the_hole_eV": {"r²SCAN": -0.44, "LAK": -0.48, "HSE06": -0.49}}], "other_atoms_within_4_Å": {"columns": "the atom (and its neighbours), its distance from the defect in Å, its initial-state shift in r²SCAN, and the change in that from the perfect film, in eV", "rows": ["O 87 (In3) 2.52 0.11 -0.02", "In 66 (6 O) 2.62 0.15 0.19", "O 105 (In4) 2.80 0.11 -0.22", "O 156 (In4) 2.91 0.10 0.03", "O 132 (In5) 2.93 0.23 -0.04", "O 118 (In3) 2.93 -0.60 0.00", "In 59 (5 O) 3.03 0.04 -0.01", "O 122 (In4) 3.09 -0.17 -0.13", "O 164 (In3) 3.10 -0.72 -0.16", "O 163 (In4) 3.11 -0.05 -0.03", "O 100 (In4) 3.14 -0.06 -0.01", "O 77 (In4) 3.31 -0.15 -0.25", "O 98 (In4) 3.36 0.34 0.02", "O 177 (In4) 3.36 -0.26 -0.07", "In 19 (5 O) 3.46 0.11 0.05", "In 20 (5 O) 3.65 -0.12 0.01", "In 34 (7 O) 3.65 0.03 0.02", "In 5 (6 O) 3.68 -0.33 -0.09", "O 79 (In4) 3.71 -0.07 -0.02", "In 48 (6 O) 3.77 0.07 0.02", "O 131 (In3) 3.83 -0.54 -0.02", "In 60 (6 O) 3.85 -0.52 -0.06", "O 172 (In4) 3.88 0.02 -0.01", "O 168 (In4) 3.92 0.47 0.03"]}, "initial-state_shifts_in_r²SCAN_of_the_cell's_107_O": {"mean_change_from_the_perfect_film_of_the_17_within_4_Å_eV": -0.07, "greatest_eV": {"here": 0.85, "at_the_same_sites_in_the_perfect_film": 0.89}, "number_over_+0.8_eV": {"here": 1, "at_the_same_sites_in_the_perfect_film": 2}}, "rough_addition_to_the_shifts_beside_the_defect_if_it_were_alone,_with_no_background_or_free_carriers,_as_a_point_charge_in_the_film's_calculated_static_permittivity_eV": -0.16, "mean_seconds_for_one_hole_on_16_vCPUs,_with_the_last_two_starting_from_r²SCAN's_orbitals": {"the start in PBEsol": 249, "r²SCAN": 348, "LAK": 548, "HSE06": 2155}, "run_times": ["r²SCAN ground state, with core levels and field gradients, in VASP, 2 runs (180 atoms): 571 to 587 s each on 16 vCPUs (AMD EPYC, Intel Xeon).", "single points with a core hole in r²SCAN, then LAK, then HSE06, in VASP, 4 runs (180 atoms): 2,492 to 4,118 s each on 16 vCPUs (AMD EPYC, Intel Xeon).", "LAK ground state, with core levels and field gradients, in VASP (180 atoms): 558 s on 16 vCPUs (AMD EPYC).", "HSE06 ground state, with core levels and field gradients, in VASP (180 atoms): 2,444 s on 16 vCPUs (Intel Xeon)."]}